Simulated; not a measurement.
{"material": "amorphous Si₅₀B₂₂Zn₁₈Al₁₀ oxide", "nominal_atomic_percent": {"Al": 3.76, "B": 8.27, "O": 62.41, "Si": 18.8, "Zn": 6.77}, "how_its_cells_were_made": "The learned potential PET-MAD-S 1.6 cooled 6 melts of about 100 atoms (starting temperature 4200 to 4500 K) at 120 K/ps, with its pressure corrected to DFT's, to 45% of their starting temperature, and then to 300 K in a few ps. VASP, in r²SCAN+rVV10 without spin, then relaxed each glass's atoms and volume at 0 K. Springs kept the hot anions from pairing. So fast a quench leaves more disorder than a real glass has, and the composition may really crystallise or unmix.", "caution": "Some of these results are doubtful; see the notes after them.", "cell": "Number 2 of 6. One cell's values scatter about the glass's.", "atoms_in_the_cell": {"Al": 4, "B": 8, "O": 63, "Si": 19, "Zn": 7}, "structure": {"method": "A learned potential's quench, last relaxed in r²SCAN+rVV10 by our DFT code.", "cubic_cell_side_angstrom": 11.53, "positions_angstrom": {"Al": [[4.71, 6.55, 10.27], [0.05, 8.56, 8.35], [3.66, 1.82, 2.59], [7.98, 0.03, 11.03]], "B": [[4.0, 1.57, 5.55], [9.18, 4.57, 11.49], [7.22, 10.92, 5.73], [9.99, 2.25, 11.02], [11.15, 1.01, 7.48], [5.35, 6.79, 1.48], [10.89, 3.38, 6.85], [8.67, 7.99, 8.67]], "O": [[7.71, 10.72, 4.49], [11.16, 1.66, 10.53], [3.88, 5.89, 3.96], [7.02, 3.76, 6.22], [0.44, 0.23, 6.83], [3.98, 10.63, 0.86], [2.22, 5.8, 7.05], [2.14, 7.25, 2.69], [6.13, 5.88, 9.36], [4.65, 7.72, 2.25], [6.96, 5.63, 4.4], [0.04, 8.43, 3.64], [0.79, 7.05, 8.85], [9.58, 3.27, 6.53], [10.08, 3.56, 11.43], [11.51, 2.37, 7.57], [10.8, 10.48, 2.25], [7.82, 11.33, 9.24], [9.84, 8.56, 8.38], [6.05, 10.41, 6.21], [0.06, 4.43, 6.41], [4.21, 1.71, 6.78], [8.01, 0.11, 6.62], [4.85, 10.64, 8.73], [8.28, 9.66, 2.19], [5.13, 1.24, 1.9], [10.12, 8.15, 1.11], [8.27, 4.88, 8.17], [3.28, 6.18, 9.4], [4.83, 6.21, 0.4], [1.85, 9.97, 2.34], [4.36, 8.38, 7.49], [2.68, 9.47, 9.4], [9.42, 5.65, 0.72], [6.62, 6.47, 1.92], [6.92, 8.25, 3.94], [2.08, 0.63, 9.21], [11.33, 6.14, 2.41], [2.78, 10.74, 6.37], [5.81, 10.34, 2.7], [4.95, 3.84, 4.84], [3.43, 3.53, 2.68], [0.93, 6.29, 4.83], [8.56, 6.97, 9.61], [1.33, 4.37, 9.15], [8.86, 1.52, 11.1], [5.38, 5.94, 6.46], [3.62, 8.24, 4.75], [7.9, 2.23, 8.2], [0.74, 10.7, 4.59], [9.37, 10.47, 11.52], [10.04, 0.58, 8.17], [6.53, 11.2, 0.28], [0.27, 10.09, 9.4], [8.91, 6.77, 3.06], [2.33, 4.07, 5.05], [5.02, 8.26, 9.99], [1.53, 10.86, 11.45], [8.04, 4.57, 10.73], [3.74, 1.33, 4.34], [7.49, 8.4, 8.02], [2.35, 0.98, 1.85], [0.72, 9.11, 6.82]], "Si": [[7.33, 6.78, 3.34], [0.49, 9.93, 3.21], [6.06, 4.83, 5.48], [1.18, 10.47, 6.14], [3.61, 4.3, 4.05], [2.45, 11.03, 1.26], [5.39, 11.28, 1.4], [1.73, 10.69, 9.86], [9.93, 6.68, 1.81], [7.71, 5.59, 9.53], [1.38, 5.11, 5.82], [4.2, 9.16, 8.96], [1.84, 5.83, 8.78], [9.67, 9.67, 1.4], [3.58, 7.38, 3.37], [8.42, 0.72, 8.05], [7.15, 9.73, 3.32], [8.17, 3.55, 7.29], [0.72, 7.0, 3.4]], "Zn": [[1.03, 2.58, 9.51], [6.06, 7.16, 7.77], [6.62, 10.11, 8.17], [4.32, 9.7, 5.8], [10.71, 11.31, 10.39], [3.65, 6.94, 6.31], [3.51, 0.33, 7.91]]}}, "density": {"method": "The volume that VASP's r²SCAN+rVV10 gave after the learned potential's quench.", "known_error": "It was 4% from the measured density (root mean square) in 45 oxide glasses and dense films.", "caution": "Some of these results are doubtful; see the notes after them.", "g_per_cm3": 2.38, "notes_on_the_results": {"caution": ["In this cell, 9.9% of the volume lies over 2.2 Å from any atom, where another cell of this glass has 3%. Such holes can put the density, the conductivity and the dielectric constants far under a dense film's."]}}, "thermal_conductivity": {"method": "Calculated by the harmonic theory of Allen and Feldman, in r²SCAN+rVV10 without spin, by our plane-wave PAW DFT code. That relaxed the cell's atoms again at its volume, to 0.003 eV/Å, and found its force constants by perturbation theory, at 500 eV and Γ. They were interpolated to 4×4×4 wavevectors, with the long-ranged forces of the Born charges. A mode's diffusivity sums its couplings to the others by the heat flux, and we gave that sum's delta function a Gaussian's standard deviation of 1.5 meV, which is four spacings of the lower half of the modes. The modes have Bose–Einstein statistics, and the structure is frozen at every temperature. Anharmonicity, the long free paths of sound waves, any electrons' heat and a film's interfaces are left out.", "known_error": "It usually reads low, and it failed its check on films. For about 55 bulk oxide glasses at room temperature, it gave a median 0.8 of the measured value, and 0.65 to 1.1 for eight in ten. About a quarter of those were measured as diffusivities, which we multiplied by our own heat capacities. For 19 oxide and nitride films the median was 0.8 too, but that range was 0.5 to 1.6, and it predicted the changes between one laboratory's films no better than assuming none. In–Zn and In–Ga–Zn oxides read 0.45 to 0.75, and no oxide of Hf or Zr could be checked. Other temperatures are nearly unchecked, and the cold values can be much lower still, as Si₃N₄'s was at 100 K.", "at_300_k_w_per_m_k": 0.682, "along_x_y_and_z_at_300_k_w_per_m_k": [0.748, 0.656, 0.641], "by_temperature_w_per_m_k": {"100 K": 0.362, "150 K": 0.486, "200 K": 0.572, "250 K": 0.635, "300 K": 0.682, "400 K": 0.746, "500 K": 0.786, "600 K": 0.813}}, "dielectric_response": {"method": "Perturbation theory in r²SCAN+rVV10 by our DFT code, on a shifted 2×2×2 mesh, with the ions' part from the harmonic modes at Γ. One soft mode can dominate that part in a cell.", "known_error": "These weren't themselves checked against measurements. In 356 oxide cells both constants were a median 2% above those of a method in VASP, whose static constant erred by about 25% against measured oxides. That one was 1.6 to 1.8 times too high for five of nine films with much La or Zr, and only 0.4 to 0.6 of the four highest measured constants, those of Nb₂O₅, SrTa₂O₆, LaLuO₃ and a bismuth borate.", "electronic_dielectric_constant": 2.2, "static_dielectric_constant": 4.8, "mean_born_charges_e": {"Al": 2.73, "B": 2.19, "O": -1.63, "Si": 3.17, "Zn": 1.97}}, "notes_on_the_results": {"caution": ["In this cell, as last relaxed in r²SCAN+rVV10 by our DFT code, boron has only two neighbours within 2 Å at 1 of 8 sites. The learned potential's fast quench often leaves such atoms, which a real glass needn't have. In r²SCAN+rVV10, cells with them typically have a harmonic mode at 1,800 to 2,100 cm⁻¹, which cells without them lack."]}, "run_times": ["r²SCAN+rVV10 relaxation, perturbation theory with a field and Allen–Feldman sums in our DFT code (101 atoms): 454 s on 16 vCPUs (AMD EPYC)."]}